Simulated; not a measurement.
{"formula": "Cr5O2(PO4)2", "space_group": "P-1", "property": "Bader charges", "method": {"name": "r²SCAN+U (U = 1 eV on Cr), with Bader's analysis of the density", "program": "our DFT code", "known_error": "In our tests on over 100 crystals, our DFT code's and VASP's mean charges of an element differed by 0.01 e in the median, and by about 0.3 e at most, in perchlorates, where our DFT code's match a calculation with all the electrons."}, "notes": ["Sites are numbered by element in the order of the structure's list, and are given only where an element's atoms differ by 0.05 e or more.", "A Bader charge is not an oxidation state: in a salt it's usually smaller, and in an alloy it also counts how the atoms share the space.", "Our own script averages the atoms' charges, and gives any maximum of the density on a bond between two like atoms of a non-metal or metalloid to those atoms.", "The remaining notes are on the crystal's structure and ground state.", "In our tests on oxides, the gap in r²SCAN with a U missed measured ones by 0.5 eV on average, and was about as often too wide as too narrow.", "r²SCAN+U can choose the wrong magnetic order, or give one to a crystal that really has none."], "values": {"mean_charges_e": {"Cr": 1.46, "P": 3.87, "O": -1.51}, "charges_of_unlike_sites_e": {"Cr1": 1.39, "Cr2": 1.52, "Cr3": 1.44, "O1": -1.33, "O2": -1.54, "O3": -1.55, "O4": -1.55, "O5": -1.55}, "mean_basin_volumes_Å3": {"Cr": 12.0, "P": 2.8, "O": 14.2}}, "structure": {"cell": {"a": 5.259, "b": 5.38, "c": 7.866, "alpha": 96.45, "beta": 90.85, "gamma": 109.64}, "sites": [["Cr", "1a", 0, 0, 0], ["Cr", "2i", 0.1158, 0.2546, 0.6316], ["Cr", "2i", 0.2885, 0.6343, 0.0418], ["P", "2i", 0.4468, 0.158, 0.2896], ["O", "2i", 0.0515, 0.3246, 0.8783], ["O", "2i", 0.1872, 0.1048, 0.3909], ["O", "2i", 0.3173, 0.6323, 0.6106], ["O", "2i", 0.3737, 0.2531, 0.1168], ["O", "2i", 0.4926, 0.0991, 0.7625]], "relaxed_in": "r²SCAN+U (U = 1 eV on Cr)", "starting_structure": "a calculated one from the Open Quantum Materials Database"}, "ground_state": {"method": "r²SCAN+U", "program": "our DFT code", "energy_above_hull_meV_per_atom": 103, "magnetic_order": "antiferromagnetic"}, "run_times": {"this_property": ["Our DFT code, r²SCAN+U single point with Bader charges (34 atoms, 96 k-points, spin-polarised): 1.8 min on 16 vCPUs (AMD EPYC)."]}}